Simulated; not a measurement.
{"formula": "Sr2Pd4Sn3Sb", "space_group": "P-4m2", "property": "electric field gradients and quadrupole couplings", "method": {"name": "r²SCAN", "program": "our DFT code", "known_error": "In our tests on 74 crystals, 83 quadrupole couplings of various elements lay typically 10% from the measured ones, and within 25% four times in five, though small ones can be far off."}, "notes": ["The gradients are for atoms at rest. Vzz is the tensor's principal value of largest size. A coupling is the size of eQVzz/h, for the isotope's tabulated quadrupole moment Q (Stone, IAEA, INDC(NDS)-0833, 2021). A site's number counts its element's sites in the structure's order.", "Spin–orbit coupling is left out, which can move the gradients at and beside Sn and Sb. In our tests it moved some heavy elements' by next to nothing, and Bi's in Bi₂Se₃ by over half."], "caution": "Some of these results are doubtful; see the notes after them.", "values": {"sites": {"Sr": {"Vzz_1e21_V_per_m2": -0.78, "asymmetry": 0.57, "isotope": "87Sr", "quadrupole_coupling_size_MHz": 5.72, "highest_NQR_line_MHz": 0.928}, "Pd1": {"Vzz_1e21_V_per_m2": 4.08, "asymmetry": 0.0, "isotope": "105Pd", "quadrupole_coupling_size_MHz": 65.2, "highest_NQR_line_MHz": 19.6}, "Pd2": {"Vzz_1e21_V_per_m2": 4.47, "asymmetry": 0.0, "isotope": "105Pd", "quadrupole_coupling_size_MHz": 71.4, "highest_NQR_line_MHz": 21.4}, "Pd3": {"Vzz_1e21_V_per_m2": 2.15, "asymmetry": 0.03, "isotope": "105Pd", "quadrupole_coupling_size_MHz": 34.3, "highest_NQR_line_MHz": 10.3}, "Sn1": {"Vzz_1e21_V_per_m2": -18.6, "asymmetry": 0.0}, "Sn2": {"Vzz_1e21_V_per_m2": -1.08, "asymmetry": 0.29}, "Sb": {"Vzz_1e21_V_per_m2": -18.1, "asymmetry": 0.0, "Vzz_axis": "along c", "isotope": "121Sb", "quadrupole_coupling_size_MHz": 238, "highest_NQR_line_MHz": 71.5}}}, "structure": {"cell": {"a": 4.709, "c": 10.573}, "sites": [["Sr", "2g", 0, 0.5, 0.2464], ["Pd", "1a", 0, 0, 0], ["Pd", "1b", 0.5, 0.5, 0], ["Pd", "2g", 0, 0.5, 0.6291], ["Sn", "1c", 0.5, 0.5, 0.5], ["Sn", "2g", 0, 0.5, 0.8814], ["Sb", "1d", 0, 0, 0.5]], "relaxed_in": "r²SCAN", "starting_structure": "a calculated one from the Alexandria database"}, "ground_state": {"method": "r²SCAN", "program": "our DFT code", "energy_above_hull_meV_per_atom": 25, "magnetic_order": "none"}, "notes_on_the_results": {"notes": ["By Löwdin's projections, Sb's p orbital along the axis of Vzz holds 1.28 electrons, and the two across it 1.07 each on average. These counts move charge from anions to cations, so they compare only between sites with like neighbours, and to about 0.03 electron. In our tests such counts followed large changes of a gradient, but not always those of about 10%.", "The gradient at Pd1, Pd2 and Pd3 is what is left of large parts that cancel. In our repeats of gradients over 0.3 × 10²¹ V/m² that passed our other checks, our DFT code's and VASP's sizes differed by over a quarter at 3 of 36 sites of Pd and 12 of 55 of Pt.", "At Sr, Pd1, Pd2, Pd3, Sn1 and Sn2, a coarser mesh of k-points may change the gradient by up to a quarter, or by 0.04 × 10²¹ V/m² where it is small."]}, "run_times": {"this_property": ["Our DFT code, r²SCAN single point with electric field gradients (10 atoms, 1,690 k-points): 28 s on 16 vCPUs (AMD EPYC).", "Our DFT code, r²SCAN single point with electric field gradients (10 atoms, 768 k-points): 56 s on 4 vCPUs (AMD EPYC).", "Our DFT code, r²SCAN single point (10 atoms, 384 k-points): 47 s on 4 vCPUs (AMD EPYC).", "Together these used 14 vCPU-minutes."]}}